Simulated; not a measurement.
{"formula": "CdZnTeSe", "space_group": "R3m", "property": "band gap", "method": {"name": "HSE06, without phonons or spin–orbit coupling, but for the values that name the coupling", "program": "dft", "known_error": "In our tests on 27 semiconductors to which it gave under 1 eV, HSE06 missed the measured gap by 0.2 eV on average."}, "notes": ["The change that spin–orbit coupling makes to the gap is from HSE06 made self-consistent with it.", "In our tests on 16 gaps under 4 eV, HSE06 with the coupling was 0.2 eV narrower than measured on average, and it can be 1 eV narrower in an ionic crystal.", "The remaining notes are on the crystal's structure and ground state.", "The ground state's two gaps alone don't show whether spin–orbit coupling has inverted the bands."], "values": {"band_gap_eV": 0.81, "gap_type": "direct", "valence_top_at": "Γ", "conduction_bottom_at": "Γ", "least_direct_gap_eV": 0.81, "band_gap_with_spin_orbit_eV": 0.5, "least_direct_gap_with_spin_orbit_eV": 0.5}, "structure": {"cell": {"a": 4.278, "c": 21.39}, "sites": [["Cd", "3a", 0, 0, 0], ["Zn", "3a", 0, 0, 0.4873], ["Te", "3a", 0, 0, 0.6099], ["Se", "3a", 0, 0, 0.1226]], "relaxed_in": "r²SCAN+rVV10", "starting_structure": "a calculated one from the Alexandria database"}, "ground_state": {"method": "r²SCAN+rVV10", "program": "dft", "energy_above_hull_meV_per_atom": 105, "band_gap_eV": 0.35, "band_gap_with_spin_orbit_eV": 0.09, "magnetic_order": "none"}, "run_times": {"this_property": ["HSE06 single point with band energies (4 atoms, 196 k-points, bands at 1 k-point): 18 s on 16 vCPUs (AMD EPYC).", "HSE06+SOC single point (4 atoms, 196 k-points): 1.8 min on 16 vCPUs (AMD EPYC).", "HSE06+SOC single point with band energies (4 atoms, 196 k-points, bands at 3 k-points): 3.6 min on 16 vCPUs (AMD EPYC).", "Together these used 92 vCPU-minutes."]}}